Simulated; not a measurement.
{"formula": "Zr3Au4Zn2", "space_group": "C2/m", "property": "magnetic ground state among collinear orders", "method": {"name": "r²SCAN", "program": "dft", "known_error": "On metals with no moment on V to Ni or in an f shell in our tests, it told rightly whether a magnet has a net moment or is an antiferromagnet in 4 of 7, gave moments to 7 of 18 that have no magnetic order, and made weak magnets' moments several times too large. Its competing phases and elements may have used any of our builds. Put on one zero, their energies agreed within 0.13 meV per atom in nine of ten, but about one magnetic run in fifty ended in another state."}, "notes": ["The moments are spins alone, and a site's is that within a sphere whose radius is about 0.4 of its atom's shortest bond.", "A label such as Zr1 counts that element's sites, in the structure's order.", "The values with spin–orbit coupling rest on a further run, with no atom moved and the spins started along c. All the others leave it out.", "The polarisation is averaged over about 0.1 eV, and is negative since it favours the spin of the negative moments."], "caution": "Some of these results are doubtful; see the notes after them.", "values": {"magnetic_order": "ferrimagnetic", "kind_of_order_is_decided_in_this_method": false, "net_moment_μB_per_formula_unit": 0.01, "magnetisation_T": 0.001, "site_moments_μB": {"Zr1": -0.2, "Zr2": 0.1}, "spin_polarisation_at_fermi_level_percent": -3, "with_spin_orbit": {"sizes_of_spin_moments_μB": {"Zr": 0.13}}, "without_it_on_the_same_k_points": {"sizes_of_spin_moments_μB": {"Zr": 0.14}}, "list_of_orders": [{"order": "parallel spins on Zr1 with Zr2 opposed", "energy_meV_per_magnetic_atom": 0}, {"order": "spins opposed in all of the Zr1–Zr1 pairs at 5.47 Å", "energy_meV_per_magnetic_atom": 0.8}, {"order": "no moments", "energy_meV_per_magnetic_atom": 2.4}]}, "structure": {"cell": {"a": 9.898, "b": 4.615, "c": 8.489, "beta": 124.25}, "sites": [["Zr", "2a", 0, 0, 0], ["Zr", "4i", 0.3354, 0, 0.3315], ["Au", "4i", 0.0639, 0, 0.3899], ["Au", "4i", 0.2874, 0, 0.9425], ["Zn", "4i", 0.3875, 0, 0.7176]], "relaxed_in": "r²SCAN", "starting_structure": "a calculated one from the Alexandria database"}, "ground_state": {"method": "r²SCAN", "program": "dft", "energy_above_hull_meV_per_atom": 0}, "notes_on_the_results": {"notes": ["By their coarse meshes of k-points, the list's energies can be several meV off.", "The magnetic order is undecided, since the lowest states are too close to rank with confidence. The values are for one of them. Spins are parallel out to 2.88 Å, and opposed in all of the Zr1–Zr2 pairs at 2.90 Å. DFT often gives a metal weak moments that the real one lacks, so this one's may not be real.", "This is the lowest state found from seven collinear starts. The list's distances and energies, per Zr, are from rougher runs with fewer k-points, on the structure relaxed from parallel spins. With the two compared states relaxed and with the full k-points, the best other state whose large spins aren't parallel lies 0.7 meV per Zr higher."]}}